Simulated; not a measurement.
{"formula": "V5Ru2", "space_group": "C2/m", "property": "electric field gradients and quadrupole couplings", "method": {"name": "r²SCAN", "program": "dft", "known_error": "In our tests on 74 crystals, 83 quadrupole couplings of various elements lay typically 10% from the measured ones, and within 25% four times in five, though small ones can be far off."}, "notes": ["The gradients are for atoms at rest. Vzz is the tensor's principal value of largest size. A coupling is the size of eQVzz/h, for the isotope's tabulated quadrupole moment Q (Stone, IAEA, INDC(NDS)-0833, 2021). A site's number counts its element's sites in the structure's order."], "caution": "Some of these results are doubtful; see the notes after them.", "values": {"sites": {"V1": {"Vzz_1e21_V_per_m2": -0.22, "asymmetry": 0.7, "Vzz_axis": "at 83° to its shortest bond (to Ru)", "isotope": "51V", "quadrupole_coupling_size_MHz": 0.28, "highest_NQR_line_MHz": 0.057}, "V2": {"Vzz_1e21_V_per_m2": 0.78, "asymmetry": 0.1, "Vzz_axis": "at 51° to its shortest bond (to V)", "isotope": "51V", "quadrupole_coupling_size_MHz": 0.984, "highest_NQR_line_MHz": 0.211}, "V3": {"Vzz_1e21_V_per_m2": -1.42, "asymmetry": 0.12, "Vzz_axis": "along b", "isotope": "51V", "quadrupole_coupling_size_MHz": 1.79, "highest_NQR_line_MHz": 0.383}, "Ru": {"Vzz_1e21_V_per_m2": 3.29, "asymmetry": 0.45, "isotope": "101Ru", "quadrupole_coupling_size_MHz": 36.5, "highest_NQR_line_MHz": 10.6}}}, "structure": {"cell": {"a": 9.469, "b": 2.963, "c": 6.638, "beta": 98.16}, "sites": [["V", "2a", 0, 0, 0], ["V", "4i", 0.1446, 0, 0.4261], ["V", "4i", 0.2852, 0, 0.8582], ["Ru", "4i", 0.4288, 0, 0.286]], "relaxed_in": "r²SCAN", "starting_structure": "a guess, made by putting other elements into another crystal's structure, and relaxing or resizing it with learned potentials"}, "ground_state": {"method": "r²SCAN", "program": "dft", "energy_above_hull_meV_per_atom": 0, "magnetic_order": "none"}, "notes_on_the_results": {"notes": ["At V1, a coarser mesh of k-points changes the gradient by 9%.", "By Löwdin's projections, V1's d orbitals hold 3.92 electrons, and dxy + dx²−y² − (dxz + dyz)/2 − dz² is −0.18, with z along the axis of Vzz; V2's d orbitals hold 3.93 electrons, and dxy + dx²−y² − (dxz + dyz)/2 − dz² is −0.01, with z along the axis of Vzz; V3's d orbitals hold 3.98 electrons, and dxy + dx²−y² − (dxz + dyz)/2 − dz² is −0.02, with z along the axis of Vzz. These counts move charge from anions to cations, so they compare only between sites with like neighbours, and to about 0.03 electron. A positive imbalance makes Vzz more positive, but uneven p orbitals, which aren't counted, often outweigh it.", "At Ru, a coarser mesh of k-points may change the gradient by up to a quarter, or by 0.04 × 10²¹ V/m² where it is small."]}, "run_times": {"this_property": ["r²SCAN single point with electric field gradients, 2 runs (7 atoms): 16 s (2,160 k-points) and 38 s (4,704 k-points) on 16 vCPUs (AMD EPYC).", "r²SCAN single point (7 atoms, 960 k-points): 31 s on 4 vCPUs (AMD EPYC).", "Together these used 16 vCPU-minutes."]}}